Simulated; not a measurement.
{"formula": "Fr2WF6", "space_group": "I4/mmm", "property": "Bader charges", "method": {"name": "r²SCAN+U (U = 3 eV on W), with Bader's analysis of the density", "program": "our DFT code", "known_error": "In our tests on over 100 crystals, our DFT code's and VASP's mean charges of an element differed by 0.01 e in the median, and by about 0.3 e at most, in perchlorates, where our DFT code's match a calculation with all the electrons."}, "notes": ["A Bader charge is not an oxidation state: in a salt it's usually smaller, and in an alloy it also counts how the atoms share the space.", "Our own script averages the atoms' charges, and gives any maximum of the density on a bond between two like atoms of a non-metal or metalloid to those atoms.", "The values leave out spin–orbit coupling.", "The remaining notes are on the crystal's structure and ground state.", "Nearly all the compounds of Fr from which the hull is built are copies of like elements' compounds, so a missing competing phase is likelier than usual.", "The gap in r²SCAN+U may be too narrow, but a U on Mo or W can also open a gap in a crystal that is really a metal.", "The magnetic orders were compared without spin–orbit coupling, which is strong on W, and can change which is lowest.", "r²SCAN+U can choose the wrong magnetic order, or give one to a crystal that really has none.", "With a U, an order of the d orbitals can distort a crystal far more than it really does."], "caution": "The crystal's structure or ground state is in some doubt; see the notes after the results.", "structure": {"cell": {"a": 6.45, "c": 9.752}, "sites": [["Fr", "4d", 0, 0.5, 0.25], ["W", "2a", 0, 0, 0], ["F", "4e", 0, 0, 0.2082], ["F", "8h", 0.2144, 0.2144, 0]], "relaxed_in": "r²SCAN+U (U = 3 eV on W)", "starting_structure": "a guess, made by putting other elements into another crystal's structure, with its cell estimated from like compounds, by learned potentials and a fit to DFT's volumes"}, "values": {"mean_charges_e": {"Fr": 0.96, "W": 2.7, "F": -0.77}, "mean_basin_volumes_Å3": {"Fr": 40.1, "W": 11.0, "F": 16.8}}, "ground_state": {"method": "r²SCAN+U", "program": "our DFT code", "energy_above_hull_meV_per_atom": 0, "magnetic_order": "ferromagnetic", "kind_of_order_is_decided_in_this_method": false}, "notes_on_the_results": {"notes": ["The basins leave out 5% of the cell, where the density is under 0.001 electrons per bohr³.", "The remaining notes are on the crystal's structure and ground state.", "The crystal's relaxation began in space group Fm-3m with 9 atoms in the primitive cell, and didn't keep that symmetry.", "The lowest calculated mixture of competing phases rests on the fitted energy of W, with which that metal's compounds are usually off by 0.1 eV for each of its atoms, and seldom by over 0.3. Alloys and other metal-rich compounds of W are left out in r²SCAN+U, and one of them might lower the mixture.", "The magnetic order is undecided, since the lowest states are too close to rank with confidence."]}, "run_times": {"this_property": ["Our DFT code, r²SCAN+U single point with Bader charges (9 atoms, 200 k-points, spin-polarised): 48 s on 16 vCPUs (Intel Xeon)."]}}